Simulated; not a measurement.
{"formula": "Rb3AcU2Te6", "space_group": "C2/m", "property": "orbital make-up of the electronic states", "method": {"name": "r²SCAN+rVV10, with Löwdin's projections of the states", "program": "our DFT code", "known_error": "In our tests on 61 crystals, our DFT code and VASP agreed within 0.05 eV on a centre and 1 point on a share nine times in ten, but another choice of orbitals often changes a share by 10 to 60% of itself, and typically moves a centre by 0.1 eV, or by 0.3 for an early metal's d and 0.7 for a metal's p."}, "notes": ["Our DFT code projects the states on free atoms' orbitals, made orthogonal by Löwdin's method, and our own script averages over energy, so counts and shares are approximate.", "A shell's centre is the mean energy of the middle 80% of its filled states, over all its element's atoms, and its marks are the means around their 10% and 90% points. Its count includes its share of the bonds, so a formally empty shell has one too.", "Energies are from the valence-band top, and states are counted down to −12 eV, or −17 for Rb 4p, Ac 6d, U 6d, Te 5s and Te 5p. A shell may have gaps between its marks, so its centre is a mean and needn't be a level. Weight in a distant band can pull a mark far out, and the centre too.", "In reality the 5f states of U are much changed by spin–orbit coupling and by correlation, which are left out, so their figures are only a rough guide.", "The shares of the highest filled and the lowest empty state are means over any states that are degenerate with them. Those within 0.3 eV can differ, since a flatter band nearby can outweigh that state.", "The rest of the states lies in shells that aren't named, such as most elements' outer s, or in no orbital, as between the atoms. Most metals' empty p shells aren't projected on, so their neighbours' counts and shares take in part of that weight.", "The d shells of Ac and U are wide enough to take in part of the neighbours' states, so their weight in the filled states can be too high.", "The f shell of Ac is empty in the free atom, so its count is mixed in from other states, and its weight in the filled states depends much on the projection.", "These states are calculated without spin–orbit coupling, which would split Rb 4p and Te 5p.", "The remaining notes are on the crystal's structure and ground state.", "A partly filled 5f shell has several states in r²SCAN, and a calculation can end in one that is up to 0.1 eV per atom above the lowest, with another gap and another ranking of the magnetic orders.", "The ground state's moments on uranium are the spins alone, without the orbital moments that spin–orbit coupling brings. The real moments on uranium, and their order, may be quite different, or they may vanish.", "The ground state's two gaps alone don't show whether spin–orbit coupling has inverted the bands.", "With spin–orbit coupling a gap in r²SCAN+rVV10 is usually too narrow, unless the bands are inverted, so it needn't be nearer the real one than the gap without.", "r²SCAN+rVV10 can choose the wrong magnetic order, or give one to a crystal that really has none."], "caution": "The crystal's structure or ground state is in some doubt; see the notes after the results.", "values": {"filled_shells": {"Rb 4p": {"electrons_per_atom": 6.0, "centre_eV": -12.15, "lower_mark_eV": -12.3, "upper_mark_eV": -11.8}, "Ac 6d": {"electrons_per_atom": 1.9, "centre_eV": null, "lower_mark_eV": null, "upper_mark_eV": -2.2}, "Ac 5f": {"electrons_per_atom": 0.4, "centre_eV": -3.26, "lower_mark_eV": -10.5, "upper_mark_eV": -1.8}, "U 6d": {"electrons_per_atom": 1.9, "centre_eV": null, "lower_mark_eV": null, "upper_mark_eV": -2.3}, "U 5f": {"electrons_per_atom": 3.2, "centre_eV": -0.18, "lower_mark_eV": -1.4, "upper_mark_eV": 0.0}, "Te 5s": {"electrons_per_atom": 1.7, "centre_eV": -10.99, "lower_mark_eV": -11.7, "upper_mark_eV": -10.8}, "Te 5p": {"electrons_per_atom": 4.7, "centre_eV": -2.64, "lower_mark_eV": -3.7, "upper_mark_eV": -1.9}}, "shares_within_0.3_eV_of_the_valence_band_top_percent": {"U 5f": 95, "Te 5p": 3, "U 6d": 1, "Ac 6d": 1, "the rest": 1}, "shares_within_0.3_eV_of_the_conduction_band_bottom_percent": {"U 6d": 49, "Ac 6d": 22, "Te 5p": 8, "U 5f": 6, "Ac 5f": 1, "the rest": 14}, "shares_of_the_highest_filled_state_percent": {"U 5f": 92, "Te 5p": 6}, "shares_of_the_lowest_empty_state_percent": {"U 6d": 53, "Ac 6d": 24, "Te 5p": 7, "the rest": 16}, "other_spins_edge_below_the_valence_band_top_eV": 1.51, "other_spins_edge_above_the_conduction_band_bottom_eV": 0.29, "top_and_bottom_have_opposite_spins": false}, "structure": {"cell": {"a": 8.148, "b": 14.113, "c": 8.869, "beta": 107.86}, "sites": [["Rb", "2a", 0, 0, 0], ["Rb", "4g", 0, 0.3365, 0], ["Ac", "2d", 0, 0.5, 0.5], ["U", "4h", 0, 0.1671, 0.5], ["Te", "4i", 0.2255, 0, 0.7099], ["Te", "8j", 0.2428, 0.3278, 0.7111]], "relaxed_in": "r²SCAN+rVV10", "starting_structure": "a calculated one from the Alexandria database"}, "ground_state": {"method": "r²SCAN+rVV10", "program": "our DFT code", "energy_above_hull_meV_per_atom": 4, "magnetic_order": "ferromagnetic", "kind_of_order_is_decided_in_this_method": false}, "notes_on_the_results": {"notes": ["Part of Ac 6d lies far down, among the s bands, which pull its lower mark down to −11.0 eV, and can pull its centre too, which comes out at −3.78 eV, so neither is given as a value.", "Part of U 6d lies far down, among the s bands, which pull its lower mark down to −10.9 eV, and can pull its centre too, which comes out at −3.72 eV, so neither is given as a value.", "The highest energy at which Rb 4p holds most of the states is −12.04 eV, and the next band begins 0.40 eV above that.", "The remaining notes are on the crystal's structure and ground state.", "The magnetic order is undecided, since the lowest states are too close to rank with confidence.", "The gap depends on the order: in r²SCAN+rVV10 and on the same k-points, another state, with opposed spins and no net moment, has a gap that is 0.09 eV wider.", "In r²SCAN+rVV10, a gap as narrow as this crystal's is often half the real one, or less."]}, "run_times": {"this_property": ["Our DFT code, r²SCAN+rVV10 single point with density of states (12 atoms, 100 k-points, 448-point k-mesh for the density of states, spin-polarised): 12 min on 16 vCPUs (Intel Xeon)."]}}